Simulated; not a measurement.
{"formula": "LiSiB", "space_group": "F-43m", "property": "spin–orbit splittings at the band edges", "method": {"name": "r²SCAN with spin–orbit coupling", "program": "dft", "known_error": "In our tests on 11 semiconductors with no atom heavier than tellurium, r²SCAN's split-off energies were typically 5% under the measured ones (in Carrier and Wei, arXiv:cond-mat/0403409), while its gaps are usually too narrow, and its spin splittings have had only one test against measurement (Sakano et al., arXiv:1205.3005)."}, "notes": ["The bands, and so the gap, were made self-consistent with spin–orbit coupling, with no atom moved."], "caution": "The crystal's structure or ground state is in some doubt; see the notes after the results.", "values": {"r²SCAN_gap_without_the_coupling_eV": 0.34, "r²SCAN_gap_with_the_coupling_eV": 0.34, "valence_top_at": "Γ", "conduction_bottom_at": "X", "valence_split_off_energy_eV": 0.013, "valence_spin_splitting_meV": 0, "conduction_spin_splitting_meV": 0, "conduction_spin_splitting_coefficient_α_eV_Å": "under 0.05"}, "structure": {"cell": {"a": 4.993}, "sites": [["Li", "4a", 0, 0, 0], ["Si", "4b", 0.5, 0.5, 0.5], ["B", "4c", 0.25, 0.25, 0.25]], "relaxed_in": "r²SCAN", "starting_structure": "a calculated one from the Materials Project"}, "ground_state": {"method": "r²SCAN", "program": "dft", "energy_above_hull_meV_per_atom": 38, "magnetic_order": "none"}, "notes_on_the_results": {"notes": ["Without the coupling, the valence edge at Γ is a threefold level. With it, the edge there is fourfold, counting spins, and a twofold level lies 13 meV lower, which is the split-off energy.", "Without the coupling, the conduction edge isn't a threefold level that lies clear of the other bands, so it gets no split-off energy.", "Spins at the valence edge: the band's two branches lie within 1 meV of each other. At Γ the level is fourfold, or nearly, so no one linear coefficient describes it.", "Spins at the conduction edge: the band's two branches lie within 1 meV of each other. Near X they have no splitting that is linear in k, or one with a coefficient under 0.05 eV Å. The fit gives about 0.011, which is too small to be resolved here.", "The remaining notes are on the crystal's structure and ground state.", "In r²SCAN, a gap as narrow as this crystal's is often half the real one, or less."]}, "run_times": {"this_property": ["r²SCAN+SOC single point with band energies (3 atoms, 8×8×8 k-mesh, with a search for the band edges over many further k-points): 10 s on 4 vCPUs (Intel Xeon)."]}}